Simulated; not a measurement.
{"formula": "Y2RuZn2", "space_group": "Immm", "property": "plasma frequency and Fermi velocity", "method": {"name": "r²SCAN", "program": "Our DFT code and BoltzTraP2 26.3.1", "known_error": "In our tests on 28 metals, its plasma frequencies missed the measured ones by 13% in the median and were mostly too high, most of all in the magnets Fe and FeSn, at 1.7 and 2.6 times the measured."}, "notes": ["BoltzTraP2 interpolated the bands from 14009 irreducible k-points. The sums over the Fermi surface are at 300 K, without spin–orbit coupling. The plasma frequency is Drude's, unscreened. All electrons are taken to have one mean free path λ, which isn't calculated. Correlations that make electrons heavier are left out."], "structure": {"cell": {"a": 4.711, "b": 4.778, "c": 8.956}, "sites": [["Y", "4i", 0, 0, 0.3148], ["Ru", "2b", 0, 0.5, 0.5], ["Zn", "4g", 0, 0.2494, 0]], "relaxed_in": "r²SCAN", "starting_structure": "a calculated one from the Alexandria database"}, "values": {"plasma_frequency_eV": 3.12, "rms_fermi_velocity_1e5_m_per_s": 3.54, "resistivity_times_mean_free_path_1e-16_ohm_m2": 19.3, "lowest_plasma_frequency_eV": 3.04, "highest_plasma_frequency_eV": 3.17, "resistivity_times_mean_free_path_along_best_axis_1e-16_ohm_m2": 18.0, "resistivity_times_mean_free_path_along_worst_axis_1e-16_ohm_m2": 20.5}, "ground_state": {"method": "r²SCAN", "program": "our DFT code", "energy_above_hull_meV_per_atom": 41, "magnetic_order": "none"}, "repeats": [{"of": "a sum over the Fermi surface", "report": ["Fermi surface at 300 K, on the structure that our DFT code relaxed, by BoltzTraP2 on VASP's bands in r²SCAN without spin–orbit coupling.", "The plasma frequency is 3.16 eV along c, 3.07 along a and 2.98 along b, with a root mean square of 3.07. The root-mean-square velocity is 3.51 × 10⁵ m/s. On its own k-mesh and at 300 K, this sum has 0.59 states per eV and atom at the Fermi level.", "With one mean free path for all electrons, the resistivity times that path is 18.6 × 10⁻¹⁶ Ω m² along a, 19.4 along c and 21.1 along b, with a harmonic mean of 19.7.", "Each run chooses its own uniform k-mesh, which here has 16,000 points, so part of any difference from another run may be the mesh's."], "run_times": {"this_calculation": ["BoltzTraP2, band interpolation and Boltzmann transport, 4 runs (5 atoms, 4 bands): from 4 s (129 irreducible k-points) to 24 s (2,226 irreducible k-points) on 4 vCPUs (Intel Xeon), summing to 37 s."]}}], "notes_on_the_results": {"notes": ["The plasma frequency is 3.17 eV along c, 3.15 along a and 3.04 along b, with a root mean square of 3.12. On their own k-mesh, these sums have 0.60 states per eV and atom at the Fermi level.", "The resistivity times λ is 18.0 × 10⁻¹⁶ Ω m² along a, 19.5 along c and 20.5 along b, with a harmonic mean of 19.3."]}, "run_times": {"this_property": ["Our DFT code, r²SCAN single point with band energies, 7 runs (5 atoms, 432 k-points): from 11 s (bands at 129 k-points) to 40 s (bands at 320 k-points) on 4 vCPUs, summing to 3.0 min.", "Our DFT code, r²SCAN single point with band energies, 10 runs (5 atoms, 432 k-points): from 10 s (bands at 795 k-points) to 31 s (bands at 2,802 k-points) on 16 vCPUs, summing to 2.7 min.", "BoltzTraP2, band interpolation and Boltzmann transport, 4 runs (5 atoms, 4 bands): from 4 s (129 irreducible k-points) to 25 s (2,226 irreducible k-points) on 4 vCPUs (Intel Xeon), summing to 41 s.", "BoltzTraP2, band interpolation and Boltzmann transport, 2 runs (5 atoms, 4 bands): 3.1 min (6,717 irreducible k-points) and 11 min (14,009 irreducible k-points) on 32 vCPUs.", "Together these used 8.5 vCPU-hours."]}}